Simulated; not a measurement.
{"formula": "LaOBr", "space_group": "P4/nmm", "property": "the band gap in LAK, TASK, mTASK or HLE17, semilocal stand-ins for a hybrid", "method": {"name": "a meta-GGA made for gaps, starting from the crystal as relaxed in r²SCAN", "program": "VASP 6.6.1", "settings": {"functional": "LAK"}, "run_in": "LAK", "in_general": "Each meta-GGA is self-consistent on the ground state's structure and magnetic order, without spin–orbit coupling. Against measured gaps, our mean signed errors for s–p semiconductors and for insulators over 4.5 eV were: TASK +0.1 and −0.5 eV, mTASK +0.4 and +0.5, LAK −0.2 and −2.4, HLE17 −0.3 and −1.7, and r²SCAN −0.6 and −2.5. All were low for oxides with empty d shells, and TASK averaged −0.7 in oxides and fluorides. VASP gives the levels, and our own scripts find the band edges. Any check in GPAW calls Libxc through a wrapper of our own for LAK and HLE17, and makes some of its PAW files afresh."}, "structure": {"origin_choice": 2, "cell": {"a": 4.142, "c": 7.647}, "sites": [["La", "2c", 0.25, 0.25, 0.1572], ["O", "2a", 0.75, 0.25, 0], ["Br", "2c", 0.25, 0.25, 0.6427]], "relaxed_in": "r²SCAN", "starting_structure": "a measured one from the Crystallography Open Database"}, "values": {"band_gap_in_LAK_in_eV": 4.53, "excess_of_the_least_direct_gap_over_the_band_gap_in_LAK_in_eV": 0}, "notes_on_the_results": {"notes": ["Band gap in LAK, by VASP, on the structure that r²SCAN gave: 4.53 eV, direct, at Γ.", "Band gap in r²SCAN itself, by our DFT code in the ground state: 4.29 eV, direct, at Γ."]}, "run_times": {"this_calculation": ["VASP, LAK ground state and band-edge search (6 atoms, 64 k-points): 2.3 min on 16 vCPUs (AMD EPYC)."]}}